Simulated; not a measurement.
{"formula": "BaVMoO6", "space_group": "C2", "property": "effective masses", "method": {"name": "r²SCAN+U without spin–orbit coupling or phonons, as the bare bands' conductivity masses, averaged over each edge's carriers at 300 K", "program": "The DFT code and BoltzTraP2 26.3.1"}, "notes": ["A carrier's mass is the harmonic mean over directions.", "The distance to the next band is the least at one k-point, among the states within 0.1 eV of the edge.", "A density-of-states mass is that of one band with both spins which would hold as many carriers.", "The moments are held in their order, which a real crystal may have lost at 300 K. Another order, even of nearly the same energy, can halve or double a heavy mass.", "These masses can depend strongly on the U, and with the same U two codes differed by a quarter in one of our tests. Real carriers in such a crystal may hop as small polarons, which are left out.", "Coordinates of k are in the reciprocal axes of the conventional cell.", "The remaining notes are on the crystal's structure and ground state.", "r²SCAN+U can choose the wrong magnetic order, or give one to a crystal that really has none.", "A U can give moments to a compound with one d electron that really has none, as it does the metal SrVO₃, and VO₂, whose ions really pair."], "caution": "Some of these results are doubtful; see the notes after them.", "values": {"electron_mass_mₑ": 6.0, "electron_masses_by_direction_mₑ": {"at 5° from a": 3.7, "along b": 5.3, "at 5° from the normal to the ab plane": 23}, "electron_density_of_states_mass_mₑ": 6.9, "effective_density_of_conduction_states_at_300_K_per_cm3": 4.5e+20, "conduction_bottom_at": "near k = (0.55, 0, 0.33)", "distance_to_the_next_conduction_band_of_its_spin_eV": 0.09, "distance_to_the_conduction_bottom_of_the_other_spin_eV": 0.39, "hole_mass_mₑ": 5.2, "hole_masses_by_direction_mₑ": {"along b": 3.4, "at 23° from a": 4.5, "at 18° from [101]": 15}, "hole_density_of_states_mass_mₑ": 4.9, "effective_density_of_valence_states_at_300_K_per_cm3": 2.8e+20, "valence_top_at": "near k = (0.24, 0, −0.29)", "distance_to_the_next_valence_band_of_its_spin_eV": 1.5, "distance_to_the_valence_top_of_the_other_spin_eV": 1.64}, "structure": {"cell": {"a": 5.072, "b": 9.17, "c": 5.65, "beta": 92.17}, "sites": [["Ba", "2a", 0, 0, 0], ["V", "2b", 0, 0.3418, 0.5], ["Mo", "2b", 0, 0.6654, 0.5], ["O", "4c", 0.109, 0.5036, 0.3135], ["O", "4c", 0.2091, 0.2042, 0.2986], ["O", "4c", 0.2083, 0.7986, 0.3056]], "relaxed_in": "r²SCAN+U (U = 1 eV on V and 2.7 eV on Mo)", "starting_structure": "a calculated one from the Alexandria database"}, "ground_state": {"method": "r²SCAN+U", "program": "dft", "energy_above_hull_meV_per_atom": 91, "magnetic_order": "ferromagnetic", "kind_of_order_is_decided_in_this_method": false}, "notes_on_the_results": {"notes": ["The gap of these bands, 1.08 eV, is well under HSE06's, 2.51, but HSE06 can overstate the gaps of such compounds, so either may be the nearer.", "The remaining notes are on the crystal's structure and ground state.", "The magnetic order is undecided, since the lowest states are too close to rank with confidence.", "The gap depends on the order: in r²SCAN+U and on the same k-points, another state, with opposed spins and no net moment, has a gap that is 0.07 eV wider."], "on_the_method": {"known_error": "We have no test on magnets or on bands as narrow as its electrons' and holes', whose masses depend strongly on the functional and the U, and whose real carriers often hop as small polarons."}}, "run_times": {"this_property": ["r²SCAN+U single point with band energies, 6 runs (9 atoms, 320 k-points, spin-polarised): from 17 s (bands at 2 k-points) to 31 s (bands at 320 k-points) on 16 vCPUs, summing to 2.4 min.", "BoltzTraP2, band interpolation and Boltzmann transport (9 atoms, 4 bands, 594 irreducible k-points): 14 s on 4 vCPUs (AMD EPYC).", "Together these used 40 vCPU-minutes."]}}